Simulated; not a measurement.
{"formula": "K2NaEuCl6", "space_group": "R-3m", "property": "effective masses", "method": {"name": "r²SCAN+rVV10 without spin–orbit coupling or phonons, as the bare bands' conductivity masses, averaged over each edge's carriers at 300 K", "program": "The DFT code and BoltzTraP2 26.3.1"}, "notes": ["A carrier's mass is the harmonic mean over directions.", "The distance to the next band is the least at one k-point, among the states within 0.1 eV of the edge.", "A density-of-states mass is that of one band with both spins which would hold as many carriers.", "Spin–orbit coupling on its heavy atoms can change the masses markedly.", "Spin–orbit coupling splits a degenerate valence top, and can make the holes' density-of-states mass lighter.", "The moments are held in their order, which a real crystal may have lost at 300 K. Another order, even of nearly the same energy, can halve or double a heavy mass.", "Coordinates of k are in the reciprocal axes of the conventional cell.", "The remaining notes are on the crystal's structure and ground state.", "r²SCAN puts Eu's filled 4f levels too high, which narrows the gap of a compound of divalent Eu or closes it, and its volume can be 5% too small. It also binds trivalent Eu too weakly, by about 0.6 eV for each Eu atom beyond its usual error, in our test against measurement.", "Beside the open 4f shell of trivalent Ce, Eu or Yb, the gap in r²SCAN+rVV10 usually opens at the 4f levels, and was 4 to 8 times too narrow in our tests on five oxides.", "r²SCAN+rVV10 can choose the wrong magnetic order, or give one to a crystal that really has none."], "caution": "Some of these results are doubtful; see the notes after them.", "structure": {"cell": {"a": 7.522, "c": 18.358}, "sites": [["K", "6c", 0, 0, 0.2307], ["Na", "3a", 0, 0, 0], ["Eu", "3b", 0, 0, 0.5], ["Cl", "18h", 0.1635, 0.8365, 0.0868]], "relaxed_in": "r²SCAN+rVV10", "starting_structure": "a calculated one from the Materials Project"}, "values": {"electron_mass_mₑ": 6.1, "electron_masses_by_direction_mₑ": {"in the ab plane": 8.2, "along c": 4.0}, "electron_density_of_states_mass_mₑ": 3.2, "effective_density_of_conduction_states_at_300_K_per_cm3": 1.4e+20, "conduction_bottom_at": "zone-boundary point k = (0, 0, 1.5)", "distance_to_the_next_conduction_band_of_its_spin_eV": 4.93, "distance_to_the_conduction_bottom_of_the_other_spin_eV": 4.0, "hole_mass_mₑ": 4.3, "hole_masses_by_direction_mₑ": {"in the ab plane": 3.7, "along c": 6.5}, "hole_density_of_states_mass_mₑ": 5.5, "effective_density_of_valence_states_at_300_K_per_cm3": 3.2e+20, "valence_top_at": "Γ", "distance_to_the_next_valence_band_of_its_spin_eV": 0.0, "distance_to_the_valence_top_of_the_other_spin_eV": 0.21}, "ground_state": {"method": "r²SCAN+rVV10", "program": "dft", "energy_above_hull_meV_per_atom": 90, "magnetic_order": "ferromagnetic", "kind_of_order_is_decided_in_this_method": false}, "notes_on_the_results": {"notes": ["Two bands of one spin meet at the valence top, to within 5 meV.", "The gap of these bands, 0.44 eV, is well under HSE06's, 2.56, so their edges may be other states than the real ones, or have other shapes.", "The remaining notes are on the crystal's structure and ground state.", "The crystal's relaxation began in space group Fm-3m with 10 atoms in the primitive cell, and didn't keep that symmetry.", "Its Eu has a moment of about 6 μB, which marks it as trivalent, or nearly so. The real trivalent ion has no moment in its ground state, since its orbital moment, which is left out here, cancels its spin. r²SCAN+rVV10 also puts its one empty majority-spin 4f level at or just above the Fermi level, which closes any real gap or makes it far too narrow.", "The magnetic order is undecided, since the lowest states are too close to rank with confidence. The spins lie 7.5 Å or more apart and hardly couple, so they would be paramagnetic at all but the lowest temperatures."], "on_the_method": {"known_error": "We have no test on magnets or on bands as narrow as its electrons' and holes', whose masses depend strongly on the functional, and whose real carriers often hop as small polarons."}}, "run_times": {"this_property": ["r²SCAN+rVV10 single point with band energies, 5 runs (10 atoms, 5×5×5 k-mesh, spin-polarised): from 12 s (bands at 32 k-points) to 51 s (bands at 320 k-points) on 16 vCPUs (Intel Xeon), summing to 2.4 min.", "BoltzTraP2, band interpolation and Boltzmann transport (10 atoms, 9 bands, 269 irreducible k-points): 7 s on 4 vCPUs (AMD EPYC).", "Together these used 39 vCPU-minutes."]}}